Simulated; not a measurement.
{"formula": "La3MnFeS7", "space_group": "P6_3", "property": "band gap and magnetic moments under pressure", "method": {"name": "r²SCAN, from cells of slightly less and more volume with the shape and atoms relaxed, at 0 K", "program": "dft", "known_error": "In our tests of r²SCAN on nine mostly stiff crystals without moments, the gap's dE/d ln V was on average 1.0 eV from the measured one and its dE/dP 7 meV per GPa, though a soft crystal's error per GPa can be many times that, and those tests say nothing of a magnet's slopes."}, "notes": ["The remaining notes are on the crystal's structure and ground state.", "r²SCAN can choose the wrong magnetic order, or give one to a crystal that really has none."], "caution": "Some of these results are doubtful; see the notes after them.", "values": {"gap_slope_with_pressure_meV_per_GPa": 0.7, "gap_slope_with_log_volume_eV": -0.04, "least_direct_gap_slope_with_log_volume_eV": -0.08, "log_moment_slope_with_log_volume": 0.17, "hydrostatic_bulk_modulus_GPa": 59.2}, "structure": {"cell": {"a": 10.28, "c": 6}, "sites": [["La", "6c", 0.1396, 0.3755, 0], ["Mn", "2a", 0, 0, 0.2261], ["Fe", "2b", "1/3", "2/3", 0.5844], ["S", "2b", "1/3", "2/3", 0.2129], ["S", "6c", 0.0871, 0.2335, 0.4689], ["S", "6c", 0.1012, 0.5828, 0.7249]], "relaxed_in": "r²SCAN", "starting_structure": "a calculated one from the Materials Project"}, "ground_state": {"method": "r²SCAN", "program": "dft", "energy_above_hull_meV_per_atom": 0, "band_gap_eV": 1.2, "magnetic_order": "antiferromagnetic"}, "notes_on_the_results": {"notes": ["With 2% less and more volume (steps of 0.02 in ln V), and the shape and atoms relaxed, in the same magnetic order, the pressure changes by +1.26 and −1.11 GPa, which is a bulk modulus of 59.2 GPa. Each 1% of volume changes a by 0.24% and c by 0.53%.", "The r²SCAN gap changes by −1 meV when squeezed and by −3 meV when stretched, so dE/d ln V is −0.04 eV and dE/dP is 0.7 meV per GPa. The two sides differ, so that slope is rough.", "The least direct gap changes by 0 meV when squeezed and by −3 meV when stretched, so its dE/d ln V is −0.08 eV and its dE/dP is 1.4 meV per GPa. The two sides differ, so that slope is rough.", "The integral of the spin density's size, which is 0.79 μB per atom, changes by −0.36% when squeezed and by +0.32% when stretched, so d ln m/d ln V is 0.17.", "A slope of under 1 eV in the volume is within the method's error, so even its sign is unsure.", "The remaining notes are on the crystal's structure and ground state.", "Without a U, the gap in r²SCAN of a compound with moments on an open d shell can be several times too narrow."]}, "run_times": {"this_property": ["r²SCAN relaxation in a fixed cell, 7 runs (24 atoms, 96 k-points, spin-polarised): from 44 s (1 step) to 2.3 min (5 steps) on 16 vCPUs (AMD EPYC), summing to 9.8 min.", "r²SCAN single point with band energies, 3 runs (24 atoms, 96 k-points, bands at 44 k-points, spin-polarised): 62 to 77 s each on 16 vCPUs (AMD EPYC), summing to 3.5 min.", "Together these used 3.5 vCPU-hours."]}}